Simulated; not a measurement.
{"formula": "AgNi2TeO6", "space_group": "P1", "property": "lattice thermal conductivity", "of": {"temperature_K": 300}, "method": {"name": "the phonons' Boltzmann equation with three-phonon, four-phonon and isotope scattering but none by spins, and wave-like tunnelling between branches, on forces from r²SCAN+U", "program": "The DFT code, phono3py 4.13 and FourPhonon 1.3, with our own scripts for the force constants", "known_error": "In our test of r²SCAN near 300 K on 44 crystals that are bonded in three dimensions, it lay typically 13% above single crystals' measured values and 50% above polycrystals', and one in ten was off by a factor of 2. None of those was a metal or a magnet, or held hydrogen."}, "notes": ["The crystal is taken as perfectly ordered, and any mixing of its elements on one kind of site, as in a solid solution, would usually lower the conductivity, and greatly if their masses differ widely.", "The conductivity is a mean over directions, for the perfect lattice as it is at 0 K, whether or not that survives to this temperature.", "The force constants were fitted to the forces in 142 randomly displaced supercells, without the long-range forces of Born charges, for which the crystal's gap in r²SCAN+U is too narrow.", "The forces are those of the ferrimagnetic state that was calculated, at 0 K. Heat that the spins carry is left out, and so is their scattering of phonons. That scattering would lower the lattice's part, above all where the spins are disordered. In our test at 300 K, MnF₂, MnO and MnTe, and NiO and Fe₂O₃ with a U, came out at 0.7 to 1.4 times their measured conductivities, but Cr₂O₃ at 3.4 times.", "The strongest bonds set the cubic forces' share, which says little of a loosely held atom.", "The carriers' medians are weighted by the heat that each mode carries, and that of the free path needn't be the product of the other two. These medians follow whichever modes still carry the heat, so more scattering can raise them.", "Branches are counted from the lowest at each wavevector.", "The phonons' mesh has 891 wavevectors, and a listed mode's share of the heat is that of all its equivalent wavevectors together. The modes nearest Γ also stand for the longer waves that the mesh misses, so their shares, and those of the lowest frequencies, depend on the mesh.", "Tunnelling between branches is in the conductivity, and is left out of the shares of the heat and of the medians.", "An element's sites are numbered in the order in which the structure lists them.", "The heat capacity and the diffusivity too are the vibrations' alone.", "Wavevectors q are in the reciprocal axes of the conventional cell.", "The values leave out spin–orbit coupling.", "The remaining notes are on the crystal's structure and ground state.", "r²SCAN+U can choose the wrong magnetic order, or give one to a crystal that really has none."], "caution": "The crystal's structure or ground state is in some doubt; see the notes after the results.", "values": {"conductivity_W_per_m_K": 5.5, "conductivity_by_axis_W_per_m_K": {"a": 6.3, "b": 5.5, "c": 5.8}, "principal_conductivities_W_per_m_K": [4.0, 6.0, 6.4], "isotopically_pure_conductivity_W_per_m_K": 5.5, "conductivity_in_100_nm_grains_W_per_m_K": 3.5, "conductivity_by_axis_within_one_100_nm_grain_W_per_m_K": {"a": 4.0, "b": 3.6, "c": 3.7}, "frequency_below_which_heat_is_carried_in_100_nm_grains_cm-1": {"50%": 73, "90%": 153}, "percent_of_heat_by_the_lowest_three_branches_in_100_nm_grains": 82, "lattice_thermal_diffusivity_mm2_per_s": 1.9, "isochoric_heat_capacity_MJ_per_m3_K": 2.86, "heat_carriers": {"median_free_path_nm": 44, "median_speed_km_per_s": 3.0, "median_lifetime_ps": 12, "percent_of_heat_capacity_that_carries_half_the_heat": 0.58}, "frequency_below_which_heat_is_carried_cm-1": {"50%": 57, "90%": 123}, "percent_of_heat_by_frequency_cm-1": {"0 to 40": 21, "40 to 60": 32, "60 to 80": 18, "80 to 100": 14, "100 to 120": 4, "120 to 140": 3, "140 to 160": 2, "160 to 180": 1, "over 180": 4}, "percent_of_heat_by_branch": {"1": 20, "2": 37, "3": 31, "4": 3, "5": 2, "6": 2, "7 to 30": 6}, "modes_that_carry_the_most_heat": [{"branch": 3, "at": "q = (1/11, 0, 0)", "equivalent_wavevectors": 2, "frequency_cm-1": 42, "speed_km_per_s": 5.8, "lifetime_ps": 38, "percent_of_heat": 3.3}, {"branch": 3, "at": "q = (0, 0, 1/9)", "equivalent_wavevectors": 2, "frequency_cm-1": 45, "speed_km_per_s": 5.7, "lifetime_ps": 36, "percent_of_heat": 3.3}, {"branch": 3, "at": "q = (1/11, 1/9, 0)", "equivalent_wavevectors": 2, "frequency_cm-1": 50, "speed_km_per_s": 6.1, "lifetime_ps": 30, "percent_of_heat": 3.3}, {"branch": 3, "at": "q = (0, 1/9, 1/9)", "equivalent_wavevectors": 2, "frequency_cm-1": 53, "speed_km_per_s": 6.0, "lifetime_ps": 28, "percent_of_heat": 3.0}, {"branch": 2, "at": "q = (1/11, 1/9, 1/9)", "equivalent_wavevectors": 2, "frequency_cm-1": 30, "speed_km_per_s": 3.2, "lifetime_ps": 88, "percent_of_heat": 2.5}, {"branch": 2, "at": "q = (1/11, 0, −1/9)", "equivalent_wavevectors": 2, "frequency_cm-1": 28, "speed_km_per_s": 3.1, "lifetime_ps": 85, "percent_of_heat": 2.1}, {"branch": 2, "at": "q = (1/11, 0, 0)", "equivalent_wavevectors": 2, "frequency_cm-1": 21, "speed_km_per_s": 3.0, "lifetime_ps": 69, "percent_of_heat": 1.6}, {"branch": 3, "at": "q = (1/11, 0, −1/9)", "equivalent_wavevectors": 2, "frequency_cm-1": 53, "speed_km_per_s": 5.8, "lifetime_ps": 17, "percent_of_heat": 1.5}], "heat_capacity_weighted_anharmonic_linewidth_percent_of_frequency": 2.2, "cubic_forces_at_classical_thermal_displacements_percent_of_harmonic": 16, "four_phonon_percent_of_heat_carrying_phonons_scattering": 8, "tunnelling_percent_of_conductivity": 4}, "structure": {"cell": {"a": 5.133, "b": 5.263, "c": 5.537, "alpha": 63.52, "beta": 89.52, "gamma": 61.17}, "sites": [["Ag", "1a", 0, 0, 0], ["Ni", "1a", 0.2056, 0.5874, 0.6055], ["Ni", "1a", 0.7228, 0.5579, 0.1406], ["Te", "1a", 0.5159, 0.9694, 0.5422], ["O", "1a", 0.1336, 0.0868, 0.3385], ["O", "1a", 0.3249, 0.1036, 0.8081], ["O", "1a", 0.46, 0.4032, 0.359], ["O", "1a", 0.5602, 0.5457, 0.7997], ["O", "1a", 0.7863, 0.7805, 0.3402], ["O", "1a", 0.9066, 0.7612, 0.8135]], "relaxed_in": "r²SCAN+U (U = 2.4 eV on Ni)", "starting_structure": "a calculated one from the Alexandria database"}, "ground_state": {"method": "r²SCAN+U", "program": "dft", "energy_above_hull_meV_per_atom": 44, "magnetic_order": "ferrimagnetic"}, "notes_on_the_results": {"notes": ["The direction of the lowest principal value lies 20° from the normal to a and c.", "The conductivity would be 9% higher without four-phonon scattering, and unchanged in the relaxation-time approximation.", "Our own correction for the longest sound waves, which phono3py's mesh samples poorly, gives 16% of the conductivity.", "The grains' walls are taken to scatter every phonon. The conductivity in grains includes 0.22 W/(m K) of tunnelling, which was calculated again with the walls' scattering added to the modes' widths. The values by axis within one grain include tunnelling.", "Tunnelling isn't calculated again for the mean values without four-phonon scattering and with one isotope of each element, but is held at 0.22 W/(m K).", "By the fitted force constants, the lowest optical mode at Γ is 121 cm⁻¹, with 61% of its kinetic energy on Ag, 23% on Ni (21% on Ni2) and 10% on Te; and the lowest mode of the waves that double the cell, at q = (0, 0, 1/2), is 72 cm⁻¹, with 42% of its kinetic energy on Te, 30% on Ni (22% on Ni1) and 25% on O. A mode can be low because its atoms are heavy, so these shares needn't show which atom is held most loosely.", "A separate calculation of its harmonic spectrum, by frozen waves, found no imaginary mode at its own wavevectors.", "The remaining notes are on the crystal's structure and ground state.", "The crystal's relaxation began in space group R3 with 10 atoms in the primitive cell, and didn't keep that symmetry.", "The crystal has moments on Ag, which has no U, and in our tests on such compounds so narrow a gap in r²SCAN+U was typically a seventh of HSE06's."]}, "run_times": {"this_property": ["Drawing of randomly displaced supercells: 4 s on 4 vCPUs (Intel Xeon).", "r²SCAN+U single point, 146 runs (spin-polarised): from 50 s (60 atoms, 30 k-points) to 11 min (100 atoms, 48 k-points) on 16 vCPUs, summing to 7.2 h.", "phono3py and FourPhonon, phonon Boltzmann transport with three-phonon scattering and randomly sampled four-phonon processes, after a fit of force constants to given forces (10 atoms, 891 three-phonon q-points): 19 min on 16 vCPUs (AMD EPYC).", "Together these used 120 vCPU-hours."]}}